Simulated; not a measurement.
{"formula": "ZnAu2(CN)4", "space_group": "C2/c", "property": "infrared spectrum", "method": {"name": "r²SCAN, from the harmonic vibrations at Γ and the Born charges", "program": "dft", "known_error": "In our tests of r²SCAN on 200 measured infrared and Raman lines of 41 crystals, half of the frequencies were within 1.6% and nine in ten within 7%, soft ones worst, but no intensity was compared with a measurement."}, "notes": ["By symmetry, the optical modes are 30Ag + 30Bg, seen in Raman spectra alone; and 35Au + 34Bu, seen in infrared spectra alone.", "Only a few kinds of bond are examined in naming a mode's motion, so it may also stretch others.", "The lines are at their harmonic, transverse frequencies. Stability away from Γ wasn't calculated. Intensities are areas, averaged over directions and for a mole of the formula as it's written. A relative one has the largest as 100, and is null where symmetry forbids the line. Brackets give the direction of the field that is absorbed. Only the main shares of the kinetic energy are given.", "The values leave out spin–orbit coupling.", "The remaining notes are on the crystal's structure and ground state.", "A real form can lie above another if it is made at high pressure or temperature. DFT can also misrank two forms, as r²SCAN puts rutile above anatase, and hcp Co above bcc.", "The gap in r²SCAN is typically 20 to 30% too narrow, by our tests.", "With spin–orbit coupling a gap in r²SCAN is usually too narrow, so it needn't be nearer the real one than the gap without."], "caution": "Some of these results are doubtful; see the notes after them.", "structure": {"cell": {"a": 9.993, "b": 10.683, "c": 15.686, "beta": 98.73}, "sites": [["Zn", "8f", 0.228, 0.4676, 0.2432], ["Au", "4a", 0, 0, 0], ["Au", "4c", 0.25, 0.25, 0], ["Au", "8f", 0.079, 0.3025, 0.5095], ["C", "8f", 0.0081, 0.3781, 0.0995], ["C", "8f", 0.0881, 0.0051, 0.3956], ["C", "8f", 0.1613, 0.2257, 0.6192], ["C", "8f", 0.2247, 0.3428, 0.8898], ["N", "8f", 0.0685, 0.4202, 0.1618], ["N", "8f", 0.1428, 0.0042, 0.3357], ["N", "8f", 0.2069, 0.1722, 0.681], ["N", "8f", 0.2131, 0.4003, 0.8266]], "relaxed_in": "r²SCAN", "starting_structure": "a measured one from the Crystallography Open Database"}, "values": {"infrared_active_lines": 69, "strongest_line_cm-1": 2230, "its_intensity_km_per_mol": 661, "total_intensity_km_per_mol": 2052, "highest_polar_longitudinal_frequency_cm-1": 2254, "lines": [{"frequency_cm-1": 16, "symmetry": "Au (∥ b)", "relative_intensity": 0, "raman_active": false, "kinetic_energy": "Au 83%"}, {"frequency_cm-1": 22, "symmetry": "Bu (⊥ b)", "relative_intensity": 0, "raman_active": false, "kinetic_energy": "Au 90%"}, {"frequency_cm-1": 29, "symmetry": "Au (∥ b)", "relative_intensity": 0, "raman_active": false, "kinetic_energy": "Au 84%"}, {"frequency_cm-1": 29, "symmetry": "Ag", "relative_intensity": null, "raman_active": true, "kinetic_energy": "Au 59%, Zn 21%"}, {"frequency_cm-1": 33, "symmetry": "Au (∥ b)", "relative_intensity": 0, "raman_active": false, "kinetic_energy": "Au 78%"}, {"frequency_cm-1": 36, "symmetry": "Bg", "relative_intensity": null, "raman_active": true, "kinetic_energy": "Au 90%"}, {"frequency_cm-1": 36, "symmetry": "Au (∥ b)", "relative_intensity": 0, "raman_active": false, "kinetic_energy": "Au 80%"}, {"frequency_cm-1": 36, "symmetry": "Bu (⊥ b)", "relative_intensity": 0, "raman_active": false, "kinetic_energy": "Au 90%"}, {"frequency_cm-1": 39, "symmetry": "Ag", "relative_intensity": null, "raman_active": true, "kinetic_energy": "Au 90%"}, {"frequency_cm-1": 39, "symmetry": "Bg", "relative_intensity": null, "raman_active": true, "kinetic_energy": "Au 94%"}, {"frequency_cm-1": 39, "symmetry": "Bu (⊥ b)", "relative_intensity": 0, "raman_active": false, "kinetic_energy": "Au 84%"}, {"frequency_cm-1": 40, "symmetry": "Ag", "relative_intensity": null, "raman_active": true, "kinetic_energy": "Au 83%"}, {"frequency_cm-1": 42, "symmetry": "Au (∥ b)", "relative_intensity": 0, "raman_active": false, "kinetic_energy": "Au 76%"}, {"frequency_cm-1": 43, "symmetry": "Bu (⊥ b)", "relative_intensity": 0, "raman_active": false, "kinetic_energy": "Au 91%"}, {"frequency_cm-1": 44, "symmetry": "Bu (⊥ b)", "relative_intensity": 0, "raman_active": false, "kinetic_energy": "Au 74%"}, {"frequency_cm-1": 44, "symmetry": "Au (∥ b)", "relative_intensity": 0, "raman_active": false, "kinetic_energy": "Au 84%"}, {"frequency_cm-1": 49, "symmetry": "Bu (⊥ b)", "relative_intensity": 0, "raman_active": false, "kinetic_energy": "Au 93%"}, {"frequency_cm-1": 50, "symmetry": "Au (∥ b)", "relative_intensity": 0, "raman_active": false, "kinetic_energy": "Au 94%"}, {"frequency_cm-1": 58, "symmetry": "Bg", "relative_intensity": null, "raman_active": true, "kinetic_energy": "Au 36%, Zn 30%, N 24%"}, {"frequency_cm-1": 66, "symmetry": "Bg", "relative_intensity": null, "raman_active": true, "kinetic_energy": "N 41%, Zn 24%, Au 18%", "motion": "shifts CN groups"}, {"frequency_cm-1": 66, "symmetry": "Bu (⊥ b)", "relative_intensity": 0, "raman_active": false, "kinetic_energy": "Au 43%, Zn 30%, N 20%"}, {"frequency_cm-1": 68, "symmetry": "Ag", "relative_intensity": null, "raman_active": true, "kinetic_energy": "N 47%, Zn 24%, C 20%", "motion": "shifts CN groups"}, {"frequency_cm-1": 89, "symmetry": "Au (∥ b)", "relative_intensity": 0, "raman_active": false, "kinetic_energy": "N 49%, Zn 21%, Au 17%", "motion": "shifts CN groups"}, {"frequency_cm-1": 89, "symmetry": "Ag", "relative_intensity": null, "raman_active": true, "kinetic_energy": "N 45%, Zn 26%, C 18%", "motion": "shifts CN groups"}, {"frequency_cm-1": 91, "symmetry": "Ag", "relative_intensity": null, "raman_active": true, "kinetic_energy": "N 68%, C 24%", "motion": "shifts CN groups"}, {"frequency_cm-1": 92, "symmetry": "Au (∥ b)", "relative_intensity": 0, "raman_active": false, "kinetic_energy": "Au 41%, N 34%"}, {"frequency_cm-1": 94, "symmetry": "Bg", "relative_intensity": null, "raman_active": true, "kinetic_energy": "N 47%, C 20%, Zn 18%", "motion": "shifts CN groups"}, {"frequency_cm-1": 103, "symmetry": "Bu (⊥ b)", "relative_intensity": 0, "raman_active": false, "kinetic_energy": "N 48%, Au 31%"}, {"frequency_cm-1": 108, "symmetry": "Au (∥ b)", "relative_intensity": 0, "raman_active": false, "kinetic_energy": "Au 56%, N 31%"}, {"frequency_cm-1": 112, "symmetry": "Bg", "relative_intensity": null, "raman_active": true, "kinetic_energy": "N 72%, C 25%", "motion": "shifts CN groups"}, {"frequency_cm-1": 112, "symmetry": "Bu (⊥ b)", "relative_intensity": 0, "raman_active": false, "kinetic_energy": "N 41%, Au 33%"}, {"frequency_cm-1": 118, "symmetry": "Au (∥ b)", "relative_intensity": 0, "raman_active": false, "kinetic_energy": "N 66%, Au 16%", "motion": "shifts CN groups"}, {"frequency_cm-1": 122, "symmetry": "Bu (⊥ b)", "relative_intensity": 0, "raman_active": false, "kinetic_energy": "N 71%", "motion": "shifts CN groups"}, {"frequency_cm-1": 124, "symmetry": "Ag", "relative_intensity": null, "raman_active": true, "kinetic_energy": "N 60%, C 32%", "motion": "shifts CN groups"}, {"frequency_cm-1": 124, "symmetry": "Bg", "relative_intensity": null, "raman_active": true, "kinetic_energy": "N 64%, C 31%", "motion": "shifts CN groups"}, {"frequency_cm-1": 145, "symmetry": "Bu (⊥ b)", "relative_intensity": 0, "raman_active": false, "kinetic_energy": "N 66%, C 22%", "motion": "shifts CN groups"}, {"frequency_cm-1": 146, "symmetry": "Bg", "relative_intensity": null, "raman_active": true, "kinetic_energy": "N 57%, C 28%", "motion": "shifts CN groups"}, {"frequency_cm-1": 149, "symmetry": "Ag", "relative_intensity": null, "raman_active": true, "kinetic_energy": "N 61%, C 28%", "motion": "shifts CN groups"}, {"frequency_cm-1": 154, "symmetry": "Au (∥ b)", "relative_intensity": 1, "raman_active": false, "kinetic_energy": "N 57%, C 19%", "motion": "shifts CN groups"}, {"frequency_cm-1": 160, "symmetry": "Bg", "relative_intensity": null, "raman_active": true, "kinetic_energy": "N 57%, C 32%", "motion": "shifts CN groups"}, {"frequency_cm-1": 166, "symmetry": "Ag", "relative_intensity": null, "raman_active": true, "kinetic_energy": "N 58%, C 36%", "motion": "shifts CN groups"}, {"frequency_cm-1": 166, "symmetry": "Au (∥ b)", "relative_intensity": 0, "raman_active": false, "kinetic_energy": "N 68%", "motion": "shifts CN groups"}, {"frequency_cm-1": 170, "symmetry": "Bu (⊥ b)", "relative_intensity": 3, "raman_active": false, "kinetic_energy": "N 67%, C 17%", "motion": "shifts CN groups"}, {"frequency_cm-1": 172, "symmetry": "Bu (⊥ b)", "relative_intensity": 1, "raman_active": false, "kinetic_energy": "N 73%, C 16%", "motion": "shifts CN groups"}, {"frequency_cm-1": 181, "symmetry": "Au (∥ b)", "relative_intensity": 0, "raman_active": false, "kinetic_energy": "N 54%, Zn 23%, C 21%", "motion": "shifts CN groups"}, {"frequency_cm-1": 182, "symmetry": "Bg", "relative_intensity": null, "raman_active": true, "kinetic_energy": "C 36%, N 33%, Zn 31%", "motion": "shifts CN groups"}, {"frequency_cm-1": 188, "symmetry": "Ag", "relative_intensity": null, "raman_active": true, "kinetic_energy": "N 36%, Zn 34%, C 24%", "motion": "shifts CN groups"}, {"frequency_cm-1": 190, "symmetry": "Bg", "relative_intensity": null, "raman_active": true, "kinetic_energy": "Zn 39%, N 33%, C 28%", "motion": "shifts CN groups"}, {"frequency_cm-1": 193, "symmetry": "Ag", "relative_intensity": null, "raman_active": true, "kinetic_energy": "Zn 37%, N 32%, C 29%", "motion": "shifts CN groups"}, {"frequency_cm-1": 195, "symmetry": "Bu (⊥ b)", "relative_intensity": 18, "raman_active": false, "kinetic_energy": "N 43%, Zn 41%"}, {"frequency_cm-1": 196, "symmetry": "Au (∥ b)", "relative_intensity": 0, "raman_active": false, "kinetic_energy": "N 47%, Zn 37%"}, {"frequency_cm-1": 200, "symmetry": "Ag", "relative_intensity": null, "raman_active": true, "kinetic_energy": "Zn 59%, N 22%, C 18%"}, {"frequency_cm-1": 204, "symmetry": "Bg", "relative_intensity": null, "raman_active": true, "kinetic_energy": "Zn 52%, N 28%, C 18%"}, {"frequency_cm-1": 215, "symmetry": "Bu (⊥ b)", "relative_intensity": 0, "raman_active": false, "kinetic_energy": "N 51%, C 24%, Zn 16%", "motion": "shifts CN groups"}, {"frequency_cm-1": 217, "symmetry": "Bu (⊥ b)", "relative_intensity": 12, "raman_active": false, "kinetic_energy": "Zn 43%, N 35%"}, {"frequency_cm-1": 219, "symmetry": "Au (∥ b)", "relative_intensity": 14, "raman_active": false, "kinetic_energy": "Zn 45%, N 32%"}, {"frequency_cm-1": 222, "symmetry": "Ag", "relative_intensity": null, "raman_active": true, "kinetic_energy": "N 44%, C 28%, Zn 26%", "motion": "shifts CN groups"}, {"frequency_cm-1": 228, "symmetry": "Au (∥ b)", "relative_intensity": 0, "raman_active": false, "kinetic_energy": "N 46%, Zn 30%"}, {"frequency_cm-1": 230, "symmetry": "Bu (⊥ b)", "relative_intensity": 1, "raman_active": false, "kinetic_energy": "N 45%, Zn 29%"}, {"frequency_cm-1": 232, "symmetry": "Bg", "relative_intensity": null, "raman_active": true, "kinetic_energy": "N 39%, Zn 30%, C 16%"}, {"frequency_cm-1": 237, "symmetry": "Au (∥ b)", "relative_intensity": 0, "raman_active": false, "kinetic_energy": "N 54%, C 26%", "motion": "shifts CN groups"}, {"frequency_cm-1": 241, "symmetry": "Bg", "relative_intensity": null, "raman_active": true, "kinetic_energy": "N 44%, Zn 37%, C 18%", "motion": "shifts CN groups"}, {"frequency_cm-1": 252, "symmetry": "Bu (⊥ b)", "relative_intensity": 2, "raman_active": false, "kinetic_energy": "N 37%, Zn 24%, Au 21%"}, {"frequency_cm-1": 253, "symmetry": "Au (∥ b)", "relative_intensity": 0, "raman_active": false, "kinetic_energy": "N 49%, C 24%, Zn 18%", "motion": "shifts CN groups"}, {"frequency_cm-1": 254, "symmetry": "Ag", "relative_intensity": null, "raman_active": true, "kinetic_energy": "N 39%, C 25%, Zn 24%", "motion": "shifts CN groups"}, {"frequency_cm-1": 329, "symmetry": "Bg", "relative_intensity": null, "raman_active": true, "kinetic_energy": "C 64%, N 35%", "motion": "turns CN groups"}, {"frequency_cm-1": 330, "symmetry": "Ag", "relative_intensity": null, "raman_active": true, "kinetic_energy": "C 65%, N 34%", "motion": "turns CN groups"}, {"frequency_cm-1": 333, "symmetry": "Bg", "relative_intensity": null, "raman_active": true, "kinetic_energy": "C 65%, N 34%", "motion": "turns CN groups"}, {"frequency_cm-1": 333, "symmetry": "Au (∥ b)", "relative_intensity": 0, "raman_active": false, "kinetic_energy": "C 62%, N 38%", "motion": "turns CN groups"}, {"frequency_cm-1": 336, "symmetry": "Ag", "relative_intensity": null, "raman_active": true, "kinetic_energy": "C 62%, N 37%", "motion": "turns CN groups"}, {"frequency_cm-1": 337, "symmetry": "Bu (⊥ b)", "relative_intensity": 0, "raman_active": false, "kinetic_energy": "C 59%, N 40%", "motion": "turns CN groups"}, {"frequency_cm-1": 338, "symmetry": "Ag", "relative_intensity": null, "raman_active": true, "kinetic_energy": "C 63%, N 36%", "motion": "turns CN groups"}, {"frequency_cm-1": 339, "symmetry": "Bg", "relative_intensity": null, "raman_active": true, "kinetic_energy": "C 66%, N 33%", "motion": "turns CN groups"}, {"frequency_cm-1": 341, "symmetry": "Bg", "relative_intensity": null, "raman_active": true, "kinetic_energy": "C 60%, N 39%", "motion": "turns CN groups"}, {"frequency_cm-1": 342, "symmetry": "Bu (⊥ b)", "relative_intensity": 0, "raman_active": false, "kinetic_energy": "C 58%, N 41%", "motion": "turns CN groups"}, {"frequency_cm-1": 345, "symmetry": "Ag", "relative_intensity": null, "raman_active": true, "kinetic_energy": "C 57%, N 42%", "motion": "turns CN groups"}, {"frequency_cm-1": 346, "symmetry": "Bg", "relative_intensity": null, "raman_active": true, "kinetic_energy": "C 58%, N 41%", "motion": "turns CN groups"}, {"frequency_cm-1": 346, "symmetry": "Au (∥ b)", "relative_intensity": 0, "raman_active": false, "kinetic_energy": "C 55%, N 44%", "motion": "turns CN groups"}, {"frequency_cm-1": 350, "symmetry": "Ag", "relative_intensity": null, "raman_active": true, "kinetic_energy": "C 50%, N 50%", "motion": "turns CN groups"}, {"frequency_cm-1": 350, "symmetry": "Ag", "relative_intensity": null, "raman_active": true, "kinetic_energy": "C 56%, N 43%", "motion": "turns CN groups"}, {"frequency_cm-1": 352, "symmetry": "Bg", "relative_intensity": null, "raman_active": true, "kinetic_energy": "N 50%, C 49%", "motion": "turns CN groups"}, {"frequency_cm-1": 431, "symmetry": "Bu (⊥ b)", "relative_intensity": 0, "raman_active": false, "kinetic_energy": "C 80%, N 17%", "motion": "turns CN groups"}, {"frequency_cm-1": 431, "symmetry": "Au (∥ b)", "relative_intensity": 0, "raman_active": false, "kinetic_energy": "C 80%, N 17%", "motion": "turns CN groups"}, {"frequency_cm-1": 434, "symmetry": "Bu (⊥ b)", "relative_intensity": 0, "raman_active": false, "kinetic_energy": "C 80%, N 17%", "motion": "turns CN groups"}, {"frequency_cm-1": 434, "symmetry": "Au (∥ b)", "relative_intensity": 0, "raman_active": false, "kinetic_energy": "C 79%, N 17%", "motion": "turns CN groups"}, {"frequency_cm-1": 438, "symmetry": "Bu (⊥ b)", "relative_intensity": 2, "raman_active": false, "kinetic_energy": "C 78%, N 19%", "motion": "turns CN groups"}, {"frequency_cm-1": 438, "symmetry": "Ag", "relative_intensity": null, "raman_active": true, "kinetic_energy": "C 81%, N 16%", "motion": "turns CN groups"}, {"frequency_cm-1": 439, "symmetry": "Au (∥ b)", "relative_intensity": 0, "raman_active": false, "kinetic_energy": "C 79%, N 18%", "motion": "turns CN groups"}, {"frequency_cm-1": 440, "symmetry": "Bu (⊥ b)", "relative_intensity": 2, "raman_active": false, "kinetic_energy": "C 79%, N 17%", "motion": "turns CN groups"}, {"frequency_cm-1": 440, "symmetry": "Au (∥ b)", "relative_intensity": 0, "raman_active": false, "kinetic_energy": "C 77%, N 20%", "motion": "turns CN groups"}, {"frequency_cm-1": 440, "symmetry": "Bg", "relative_intensity": null, "raman_active": true, "kinetic_energy": "C 80%, N 17%", "motion": "turns CN groups"}, {"frequency_cm-1": 441, "symmetry": "Au (∥ b)", "relative_intensity": 0, "raman_active": false, "kinetic_energy": "C 82%, N 16%", "motion": "turns CN groups"}, {"frequency_cm-1": 442, "symmetry": "Bu (⊥ b)", "relative_intensity": 0, "raman_active": false, "kinetic_energy": "C 82%, N 16%", "motion": "turns CN groups"}, {"frequency_cm-1": 442, "symmetry": "Bg", "relative_intensity": null, "raman_active": true, "kinetic_energy": "C 81%, N 16%", "motion": "turns CN groups"}, {"frequency_cm-1": 444, "symmetry": "Bu (⊥ b)", "relative_intensity": 0, "raman_active": false, "kinetic_energy": "C 83%", "motion": "turns CN groups"}, {"frequency_cm-1": 444, "symmetry": "Ag", "relative_intensity": null, "raman_active": true, "kinetic_energy": "C 80%, N 18%", "motion": "turns CN groups"}, {"frequency_cm-1": 447, "symmetry": "Au (∥ b)", "relative_intensity": 0, "raman_active": false, "kinetic_energy": "C 81%, N 17%", "motion": "turns CN groups"}, {"frequency_cm-1": 515, "symmetry": "Bu (⊥ b)", "relative_intensity": 2, "raman_active": false, "kinetic_energy": "N 49%, C 39%", "motion": "shifts CN groups"}, {"frequency_cm-1": 516, "symmetry": "Au (∥ b)", "relative_intensity": 2, "raman_active": false, "kinetic_energy": "N 48%, C 39%", "motion": "shifts CN groups"}, {"frequency_cm-1": 523, "symmetry": "Ag", "relative_intensity": null, "raman_active": true, "kinetic_energy": "N 49%, C 38%", "motion": "shifts CN groups"}, {"frequency_cm-1": 523, "symmetry": "Bu (⊥ b)", "relative_intensity": 2, "raman_active": false, "kinetic_energy": "N 49%, C 40%", "motion": "shifts CN groups"}, {"frequency_cm-1": 525, "symmetry": "Au (∥ b)", "relative_intensity": 2, "raman_active": false, "kinetic_energy": "N 49%, C 38%", "motion": "shifts CN groups"}, {"frequency_cm-1": 526, "symmetry": "Bg", "relative_intensity": null, "raman_active": true, "kinetic_energy": "N 50%, C 40%", "motion": "shifts CN groups"}, {"frequency_cm-1": 530, "symmetry": "Au (∥ b)", "relative_intensity": 0, "raman_active": false, "kinetic_energy": "N 52%, C 41%", "motion": "shifts CN groups"}, {"frequency_cm-1": 532, "symmetry": "Bu (⊥ b)", "relative_intensity": 10, "raman_active": false, "kinetic_energy": "N 49%, C 37%", "motion": "shifts CN groups"}, {"frequency_cm-1": 558, "symmetry": "Bg", "relative_intensity": null, "raman_active": true, "kinetic_energy": "N 54%, C 42%", "motion": "shifts CN groups"}, {"frequency_cm-1": 559, "symmetry": "Ag", "relative_intensity": null, "raman_active": true, "kinetic_energy": "N 54%, C 42%", "motion": "shifts CN groups"}, {"frequency_cm-1": 565, "symmetry": "Au (∥ b)", "relative_intensity": 0, "raman_active": false, "kinetic_energy": "N 54%, C 41%", "motion": "shifts CN groups"}, {"frequency_cm-1": 565, "symmetry": "Ag", "relative_intensity": null, "raman_active": true, "kinetic_energy": "N 54%, C 40%", "motion": "shifts CN groups"}, {"frequency_cm-1": 566, "symmetry": "Bg", "relative_intensity": null, "raman_active": true, "kinetic_energy": "N 56%, C 43%", "motion": "shifts CN groups"}, {"frequency_cm-1": 569, "symmetry": "Bu (⊥ b)", "relative_intensity": 0, "raman_active": false, "kinetic_energy": "N 56%, C 43%", "motion": "shifts CN groups"}, {"frequency_cm-1": 574, "symmetry": "Ag", "relative_intensity": null, "raman_active": true, "kinetic_energy": "N 56%, C 44%", "motion": "shifts CN groups"}, {"frequency_cm-1": 577, "symmetry": "Bg", "relative_intensity": null, "raman_active": true, "kinetic_energy": "N 52%, C 40%", "motion": "shifts CN groups"}, {"frequency_cm-1": 2224, "symmetry": "Bu (⊥ b)", "relative_intensity": 65, "raman_active": false, "kinetic_energy": "C 55%, N 45%", "motion": "stretches C–N"}, {"frequency_cm-1": 2224, "symmetry": "Ag", "relative_intensity": null, "raman_active": true, "kinetic_energy": "C 55%, N 45%", "motion": "stretches C–N"}, {"frequency_cm-1": 2226, "symmetry": "Au (∥ b)", "relative_intensity": 38, "raman_active": false, "kinetic_energy": "C 55%, N 45%", "motion": "stretches C–N"}, {"frequency_cm-1": 2226, "symmetry": "Bg", "relative_intensity": null, "raman_active": true, "kinetic_energy": "C 54%, N 46%", "motion": "stretches C–N"}, {"frequency_cm-1": 2230, "symmetry": "Au (∥ b)", "relative_intensity": 10, "raman_active": false, "kinetic_energy": "C 55%, N 45%", "motion": "stretches C–N"}, {"frequency_cm-1": 2230, "symmetry": "Bu (⊥ b)", "relative_intensity": 100, "raman_active": false, "kinetic_energy": "C 55%, N 45%", "motion": "stretches C–N"}, {"frequency_cm-1": 2233, "symmetry": "Bu (⊥ b)", "relative_intensity": 16, "raman_active": false, "kinetic_energy": "C 54%, N 46%", "motion": "stretches C–N"}, {"frequency_cm-1": 2246, "symmetry": "Au (∥ b)", "relative_intensity": 0, "raman_active": false, "kinetic_energy": "C 54%, N 46%", "motion": "stretches C–N"}, {"frequency_cm-1": 2252, "symmetry": "Au (∥ b)", "relative_intensity": 0, "raman_active": false, "kinetic_energy": "C 56%, N 44%", "motion": "stretches C–N"}, {"frequency_cm-1": 2252, "symmetry": "Bg", "relative_intensity": null, "raman_active": true, "kinetic_energy": "C 56%, N 44%", "motion": "stretches C–N"}, {"frequency_cm-1": 2252, "symmetry": "Ag", "relative_intensity": null, "raman_active": true, "kinetic_energy": "C 56%, N 44%", "motion": "stretches C–N"}, {"frequency_cm-1": 2254, "symmetry": "Bu (⊥ b)", "relative_intensity": 2, "raman_active": false, "kinetic_energy": "C 56%, N 44%", "motion": "stretches C–N"}, {"frequency_cm-1": 2256, "symmetry": "Ag", "relative_intensity": null, "raman_active": true, "kinetic_energy": "C 56%, N 44%", "motion": "stretches C–N"}, {"frequency_cm-1": 2258, "symmetry": "Bg", "relative_intensity": null, "raman_active": true, "kinetic_energy": "C 56%, N 44%", "motion": "stretches C–N"}, {"frequency_cm-1": 2262, "symmetry": "Bg", "relative_intensity": null, "raman_active": true, "kinetic_energy": "C 56%, N 44%", "motion": "stretches C–N"}, {"frequency_cm-1": 2264, "symmetry": "Ag", "relative_intensity": null, "raman_active": true, "kinetic_energy": "C 56%, N 44%", "motion": "stretches C–N"}]}, "ground_state": {"method": "r²SCAN", "program": "dft", "energy_above_hull_meV_per_atom": 281, "magnetic_order": "none"}, "notes_on_the_results": {"notes": ["The Born charges, as means over directions and each element's atoms, are 2.37 for Zn, 0.17 for Au, 0.31 for C and −0.99 for N. A line's dipole needn't follow from the mean Born charges, since their principal values run from 1.92 to 3.17 for Zn, from −0.64 to 0.68 for Au, from −0.26 to 1.34 for C and from −1.98 to −0.38 for N.", "The lowest vibration at Γ, at 16 cm⁻¹, is too near zero to tell whether the crystal would distort.", "The remaining notes are on the crystal's structure and ground state.", "Another structure of this formula, one from the Materials Project in space group P6_422, lies 8 meV per atom below the crystal.", "The ground state's band edges weren't searched for again with spin–orbit coupling, so its gap with that may be too wide."]}, "run_times": {"this_property": ["r²SCAN DFPT Γ-point phonons, permittivity and Born charges with their ground state (44 atoms, 16 k-points, further k-points of its own for the field's response): 2.6 min on 16 vCPUs (AMD EPYC)."]}}